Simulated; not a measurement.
{"formula": "CaLa6Te8", "space_group": "Fm-3m", "property": "Bader charges", "method": {"name": "r²SCAN+rVV10, with Bader's analysis of the density", "program": "our DFT code", "known_error": "In our tests on over 100 crystals, our DFT code's and VASP's mean charges of an element differed by 0.01 e in the median, and by about 0.3 e at most, in perchlorates, where our DFT code's match a calculation with all the electrons."}, "notes": ["Sites are numbered by element in the order of the structure's list, and are given only where an element's atoms differ by 0.05 e or more.", "A Bader charge is not an oxidation state: in a salt it's usually smaller, and in an alloy it also counts how the atoms share the space.", "Our own script averages the atoms' charges, and gives any maximum of the density on a bond between two like atoms of a non-metal or metalloid to those atoms.", "Electrons between the atoms, as in an electride, count as an atom's unless the density has a maximum there.", "The values leave out spin–orbit coupling."], "values": {"mean_charges_e": {"Ca": 1.45, "La": 1.58, "Te": -1.37}, "charges_of_unlike_sites_e": {"Te1": -1.47, "Te2": -1.34}, "mean_basin_volumes_Å3": {"Ca": 14.9, "La": 24.4, "Te": 46.3}}, "structure": {"cell": {"a": 12.878}, "sites": [["Ca", "4a", 0, 0, 0], ["La", "24d", 0, 0.25, 0.25], ["Te", "8c", 0.25, 0.25, 0.25], ["Te", "24e", 0.2492, 0, 0]], "relaxed_in": "r²SCAN+rVV10", "starting_structure": "a calculated one from the Alexandria database"}, "ground_state": {"method": "r²SCAN+rVV10", "program": "our DFT code", "energy_above_hull_meV_per_atom": 11, "magnetic_order": "none"}, "run_times": {"this_property": ["Our DFT code, r²SCAN+rVV10 single point with Bader charges (15 atoms, 6×6×6 k-mesh): 17 s on 16 vCPUs (AMD EPYC)."]}}